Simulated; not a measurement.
{"formula": "SrZnIn", "space_group": "C2/m", "property": "electric field gradients and quadrupole couplings", "method": {"name": "r²SCAN", "program": "dft", "known_error": "In our tests on 74 crystals, 83 quadrupole couplings of various elements lay typically 10% from the measured ones, and within 25% four times in five, though small ones can be far off."}, "notes": ["The gradients are for atoms at rest. Vzz is the tensor's principal value of largest size. A coupling is the size of eQVzz/h, for the isotope's tabulated quadrupole moment Q (Stone, IAEA, INDC(NDS)-0833, 2021).", "Spin–orbit coupling is left out, which can move the gradients at and beside In. In our tests it moved some heavy elements' by next to nothing, and Bi's in Bi₂Se₃ by over half."], "caution": "Some of these results are doubtful; see the notes after them.", "structure": {"cell": {"a": 11.418, "b": 4.796, "c": 7.907, "beta": 132.63}, "sites": [["Sr", "4i", 0.0469, 0, 0.3005], ["Zn", "4i", 0.3455, 0, 0.2932], ["In", "4i", 0.3283, 0, 0.8926]], "relaxed_in": "r²SCAN", "starting_structure": "a calculated one, made by putting other elements into a structure from the Materials Project or the Crystallography Open Database and relaxing it with the learned potential PET-OMat"}, "values": {"sites": {"Sr": {"Vzz_1e21_V_per_m2": 2.16, "asymmetry": 0.1, "isotope": "87Sr", "quadrupole_coupling_size_MHz": 15.9, "highest_NQR_line_MHz": 2.65}, "Zn": {"Vzz_1e21_V_per_m2": 3.46, "asymmetry": 0.22, "isotope": "67Zn", "quadrupole_coupling_size_MHz": 10.2, "highest_NQR_line_MHz": 3.03}, "In": {"Vzz_1e21_V_per_m2": 9.26, "asymmetry": 0.04, "Vzz_axis": "at 79° to its shortest bond (to Zn)", "isotope": "115In", "quadrupole_coupling_size_MHz": 173, "highest_NQR_line_MHz": 28.8}}}, "ground_state": {"method": "r²SCAN", "program": "dft", "energy_above_hull_meV_per_atom": 12, "magnetic_order": "none"}, "notes_on_the_results": {"notes": ["By Löwdin's projections, In's p orbital along the axis of Vzz holds 0.77 electrons, and the two across it 0.94 each on average. These counts move charge from anions to cations, so they compare only between sites with like neighbours, and to about 0.03 electron. In our tests an imbalance of under 0.2 electron followed the gradient poorly.", "At Sr and Zn, a coarser mesh of k-points may change the gradient by up to a quarter, or by 0.04 × 10²¹ V/m² where it is small.", "The remaining notes are on the crystal's structure and ground state.", "Another structure of this formula, one from OQMD in space group Pnma, lies 8 meV per atom below the crystal."]}, "run_times": {"this_property": ["r²SCAN single point with electric field gradients, 2 runs (6 atoms): 21 s (1,215 k-points) and 29 s (2,592 k-points) on 16 vCPUs (AMD EPYC).", "r²SCAN single point (6 atoms, 576 k-points): 35 s on 4 vCPUs (AMD EPYC).", "Together these used 16 vCPU-minutes."]}}